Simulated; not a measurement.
{"material": "amorphous Si₆₂Ca₃₈ oxynitride with 22% N", "nominal_atomic_percent": {"Ca": 15.45, "N": 13.05, "O": 46.29, "Si": 25.21}, "how_its_cells_were_made": "The learned potential PET-MAD-S 1.6 cooled 6 melts of about 100 atoms (starting temperature 3800 to 4100 K) at 85 to 90 K/ps, with its pressure corrected to DFT's, to 45% of their starting temperature, and then to 300 K in a few ps. VASP, in r²SCAN+rVV10 without spin, then relaxed each glass's atoms and volume at 0 K. Springs kept the hot anions from pairing. So fast a quench leaves more disorder than a real glass has, and the composition may really crystallise or unmix.", "cell": "Number 2 of 6. One cell's values scatter about the glass's.", "atoms_in_the_cell": {"Ca": 15, "N": 12, "O": 45, "Si": 24}, "structure": {"method": "A learned potential's quench, last relaxed in r²SCAN+rVV10 by our DFT code.", "cubic_cell_side_angstrom": 10.97, "positions_angstrom": {"Ca": [[1.31, 6.39, 1.64], [0.45, 9.61, 3.67], [1.01, 0.75, 10.75], [3.12, 9.46, 0.27], [9.32, 3.1, 2.46], [1.79, 2.14, 4.95], [7.15, 8.03, 4.75], [3.9, 6.56, 8.19], [6.45, 8.61, 9.94], [3.93, 4.11, 2.3], [5.97, 0.84, 10.85], [10.71, 5.02, 5.11], [9.44, 9.56, 6.46], [5.62, 1.91, 4.05], [7.06, 0.66, 7.22]], "N": [[10.64, 2.86, 0.41], [0.69, 7.29, 8.11], [8.03, 1.69, 4.22], [7.95, 2.19, 0.41], [5.25, 1.8, 8.76], [7.39, 6.67, 10.93], [6.56, 6.12, 5.85], [6.48, 4.15, 9.99], [9.91, 9.38, 8.76], [8.19, 5.54, 8.25], [3.23, 6.26, 3.47], [1.71, 9.65, 9.32]], "O": [[10.31, 7.89, 2.2], [1.89, 4.32, 4.77], [1.95, 4.4, 0.96], [0.36, 5.21, 10.0], [2.0, 4.98, 7.99], [1.72, 2.94, 9.67], [5.2, 8.39, 3.11], [3.94, 5.54, 6.11], [1.9, 0.25, 3.6], [5.43, 6.13, 1.89], [3.39, 2.23, 3.25], [4.28, 8.84, 9.21], [9.79, 0.78, 10.02], [7.26, 10.25, 5.42], [10.56, 4.77, 7.46], [2.93, 2.49, 7.34], [8.99, 9.53, 0.33], [5.46, 9.75, 0.81], [9.4, 10.2, 4.01], [4.49, 10.92, 2.99], [2.9, 0.63, 1.04], [7.46, 10.59, 9.39], [10.18, 5.38, 2.82], [2.89, 8.4, 7.1], [9.14, 3.09, 8.99], [5.75, 3.98, 7.23], [7.73, 8.13, 7.1], [9.49, 7.15, 4.66], [10.49, 2.72, 4.7], [0.14, 7.91, 10.74], [5.04, 1.28, 6.1], [3.27, 7.6, 1.3], [9.27, 0.97, 6.57], [5.47, 2.76, 1.2], [0.52, 9.99, 1.28], [7.86, 6.91, 2.65], [4.02, 4.22, 9.12], [0.61, 9.09, 5.91], [5.31, 4.03, 4.47], [7.44, 4.53, 1.62], [1.58, 6.64, 5.63], [3.46, 10.94, 7.72], [7.01, 10.42, 2.87], [6.1, 6.63, 8.62], [8.65, 3.51, 6.36]], "Si": [[7.13, 5.69, 9.61], [3.07, 0.77, 2.64], [0.9, 3.86, 10.86], [0.56, 5.64, 8.45], [9.02, 10.31, 9.79], [9.33, 2.31, 10.45], [5.48, 3.47, 8.76], [1.38, 7.92, 6.62], [7.03, 6.12, 1.47], [9.05, 4.16, 7.8], [9.15, 2.13, 5.46], [9.44, 6.79, 3.11], [8.0, 10.95, 4.14], [6.81, 3.4, 0.57], [2.76, 5.66, 4.95], [0.34, 8.63, 9.21], [4.25, 7.14, 2.5], [4.23, 1.37, 7.46], [2.66, 3.58, 8.51], [5.48, 4.86, 5.81], [10.4, 8.9, 0.87], [7.23, 6.64, 7.27], [5.57, 9.85, 2.41], [3.06, 9.51, 8.34]]}}, "density": {"method": "The volume that VASP's r²SCAN+rVV10 gave after the learned potential's quench.", "known_error": "It was 4% from the measured density (root mean square) in 45 oxide glasses and dense films.", "g_per_cm3": 2.72}, "thermal_conductivity": {"method": "Calculated by the harmonic theory of Allen and Feldman, in r²SCAN+rVV10 without spin, by our plane-wave PAW DFT code. That relaxed the cell's atoms again at its volume, to 0.003 eV/Å, and found its force constants by perturbation theory, at 500 eV and Γ. They were interpolated to 4×4×4 wavevectors, with the long-ranged forces of the Born charges. A mode's diffusivity sums its couplings to the others by the heat flux, and we gave that sum's delta function a Gaussian's standard deviation of 1.4 meV, which is four spacings of the lower half of the modes. The modes have Bose–Einstein statistics, and the structure is frozen at every temperature. Anharmonicity, the long free paths of sound waves, any electrons' heat and a film's interfaces are left out.", "known_error": "It usually reads low, and it failed its check on films. For about 55 bulk oxide glasses at room temperature, it gave a median 0.8 of the measured value, and 0.65 to 1.1 for eight in ten. About a quarter of those were measured as diffusivities, which we multiplied by our own heat capacities. For 19 oxide and nitride films the median was 0.8 too, but that range was 0.5 to 1.6, and it predicted the changes between one laboratory's films no better than assuming none. In–Zn and In–Ga–Zn oxides read 0.45 to 0.75, and no oxide of Hf or Zr could be checked. Other temperatures are nearly unchecked, and the cold values can be much lower still, as Si₃N₄'s was at 100 K.", "at_300_k_w_per_m_k": 0.887, "along_x_y_and_z_at_300_k_w_per_m_k": [0.902, 0.988, 0.77], "by_temperature_w_per_m_k": {"100 K": 0.463, "150 K": 0.637, "200 K": 0.751, "250 K": 0.83, "300 K": 0.887, "400 K": 0.962, "500 K": 1.01, "600 K": 1.04}}, "dielectric_response": {"method": "Perturbation theory in r²SCAN+rVV10 by our DFT code, on a shifted 2×2×2 mesh, with the ions' part from the harmonic modes at Γ. One soft mode can dominate that part in a cell.", "known_error": "These weren't themselves checked against measurements. In 356 oxide cells both constants were a median 2% above those of a method in VASP, whose static constant erred by about 25% against measured oxides. That one was 1.6 to 1.8 times too high for five of nine films with much La or Zr, and only 0.4 to 0.6 of the four highest measured constants, those of Nb₂O₅, SrTa₂O₆, LaLuO₃ and a bismuth borate.", "electronic_dielectric_constant": 2.81, "static_dielectric_constant": 7.9, "mean_born_charges_e": {"Ca": 2.34, "N": -2.13, "O": -1.85, "Si": 3.06}}, "run_times": ["r²SCAN+rVV10 relaxation, perturbation theory with a field and Allen–Feldman sums in our DFT code (96 atoms): 382 s on 16 vCPUs (AMD EPYC)."]}